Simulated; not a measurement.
{"formula": "YAgTe2", "space_group": "P-42_1m", "property": "point defect", "of": {"defect": "Y vacancy"}, "method": {"name": "r²SCAN+rVV10 supercell at one k-point, searched from several starting structures in PBEsol, corrected for its size, and set against HSE06's band edges", "program": "VASP 6.6.1, with our DFT code for the band edges and the permittivity, and pydefect 0.10.1 for the correction", "known_error": "This sort of defect wasn't checked systematically, but donors' levels deeper than 0.1 eV were 0.4 eV from measured ones on average, and anion vacancies' 0.6 eV; formation energies were 0.5 eV off for Schottky and Frenkel pairs, nearly all in halides, and a like calculation of neutral oxygen vacancies was 0.8 eV off."}, "notes": ["Charges from +3 to −3 were calculated, in a supercell of 48 atoms whose images lie 10.1 Å apart. There, at one mean-value k-point, away from Γ, VASP relaxed 30 defect structures with PBEsol, and then, with r²SCAN+rVV10, the best at each charge that the defect held. A relaxation stops, often at its first step in the second functional, once it is predicted to gain under 4 meV more in the first or 8 meV in the second, and that gain is counted. One that runs out of steps may have up to 50 meV left. The size correction (after Kumagai and Oba) uses a static permittivity of 16.3 to 17.8 by axis.", "At a charge of −1 or above, the vacancy's holes can bond the anions around it in many ways. So further starting structures brought those anions together, or moved one towards the empty site. The most promising new structures, if any, were also relaxed in r²SCAN+rVV10, and count where it finds them clearly lower. A still lower one isn't ruled out.", "The remaining notes are on the crystal's structure and ground state.", "r²SCAN+rVV10 puts Cu's and Ag's filled d levels too high, so such a compound's gap is typically 0.6 to 1.1 eV too narrow, and can close."], "caution": "Some of these results are doubtful; see the notes after them.", "values": {"host_band_gap_eV": 1.45, "stable_charges": null, "transition_levels": [{"charges": "-1/-2", "above_valence_band_eV": null, "below_conduction_band_eV": null}, {"charges": "-2/-3", "above_valence_band_eV": 0.2, "below_conduction_band_eV": 1.25}], "formation_energy_with_fermi_level_at_valence_band_top_eV": {"+1": 2.04, "-1": null, "-2": 2.59, "-3": 2.79}, "formation_energy_with_fermi_level_in_mid_gap_eV": 0.62, "growth_for_these_energies": {"favours_the_defect": "most", "chemical_potentials_from_elements_at_0_K_eV": {"Y": -4.1}, "in_equilibrium_with": ["solid Y₂Te₃ from the Materials Project", "solid YTe₃ from the Materials Project"]}, "opposite_growth": {"chemical_potentials_from_elements_at_0_K_eV": {"Y": -3.85}, "in_equilibrium_with": ["elemental Ag", "solid Ag₂Te from the Materials Project", "solid Y₂Te₃ from the Materials Project"], "adds_to_formation_energy_eV": 0.25}, "unpaired_electrons": {"-2": 1, "-3": 0}}, "structure": {"cell": {"a": 7.114, "c": 4.633}, "sites": [["Ag", "2a", 0, 0, 0], ["Y", "2c", 0, 0.5, 0.2001], ["Te", "4e", 0.2026, 0.7026, 0.7129]], "relaxed_in": "r²SCAN+rVV10", "starting_structure": "a calculated one from the Materials Project"}, "ground_state": {"method": "r²SCAN+rVV10", "program": "our DFT code", "energy_above_hull_meV_per_atom": 2, "magnetic_order": "none"}, "notes_on_the_results": {"notes": ["Aligned by the mean electrostatic potential, HSE06's valence-band top lies 0.23 eV below r²SCAN+rVV10's, and its conduction-band bottom 0.15 eV above r²SCAN+rVV10's, whose gap is 1.06 eV with the supercell's settings. These values leave out spin–orbit coupling, which narrows the ground state's gap by 0.03 eV. Unless it is said below, a deep level stays put while those edges move, so its depth changes by that edge's shift.", "At a charge of −2 the hole has a wide orbital made of the band's own states, so that hole's energy is counted from the valence-band top, and moves with it from r²SCAN to HSE06.", "At a charge of −3, its 6 nearest Te (at first 3.02 to 3.13 Å away) move by up to 0.1 Å outwards and 0.1 Å inwards, and its 4 nearest Ag (at first 3.68 Å away) move about 0.05 Å inwards. At a charge of −2, with one unpaired electron and 40% of the atoms' spin on five Te, its 6 nearest Te (at first 3.02 to 3.13 Å away) move by up to 0.1 Å outwards and 0.1 Å inwards, and its 4 nearest Ag (at first 3.68 Å away) move about 0.05 Å inwards. At a charge of +1, one Te atom nearby moves 2.5 Å, into the empty site, and then has 4 Te at 2.85 to 3.27 Å and 1 Ag at 3.27 Å.", "At a charge of −1 it or the atoms near it can rearrange, but the best such structure that was found misses being stable by 0.28 eV where it comes nearest: one Te atom nearby moves 1.2 Å towards the site, and then has 2 Ag at 2.82 to 2.94 Å, 1 Te at 2.93 Å and 1 Y at 3.14 Å.", "These energies put the crystal 2 meV per atom above its competing phases of other formulas, which is within the functional's error, so it is taken as level with them, which narrows the chemical potentials' range or fixes them.", "The following capture's numbers are only for information, and aren't settled, since a carrier has a wide orbital, which so small a cell confines. At a charge of −2 the defect can capture an electron from the conduction-band bottom, which frees 1.25 eV. The atoms then move, by 1.2 amu^½ Å in mass-weighted distance, and give 0.09 eV to phonons, so the emission peaks at 1.16 eV. Of that relaxation, 0.06 eV is the correction for the cell's size, mostly for the ions' polarisation beyond it. The motion and its forces are only those within the cell. They relax too little within the cell for the phonons' energy to be told from noise, but by a classical estimate the band is 0.16 eV wide at half its height at 300 K. As it came, that energy is 16 meV, for a Huang–Rhys factor of 5.7, which is only for information. The two states' parabolas cross 3.7 eV up, which is the classical barrier to capture without light. Any error in HSE06's gap passes into these energies.", "These further numbers aren't settled. By r²SCAN+rVV10's own states, at +3, +2, +1, 0, −1, −2 and −3, (−1/−2) lies 0.09 eV inside the valence band, the metastable (0/−1) lies 0.11 eV above the valence-band top and (+1/−2) lies 0.18 eV above the valence-band top. A carrier in a wide orbital is counted from its band edge there, and moves with it from r²SCAN to HSE06. The energy of so spread a hole depends on the cell. At its one k-point, the perfect crystal's highest filled level lies 0.32 eV below the valence-band top.", "Whether a charge more positive than −1 is stable isn't known, since that turns on an energy that this method can't give.", "These numbers aren't settled, and are only for information. The charges that came out stable are +1, −2 and −3. With the Fermi level at the valence-band top, the formation energy came out at 2.74 eV at a charge of +3, 2.32 eV at +2 and 2.51 eV or less at −1. A bound isn't a run's energy, but that of the next charge with a weakly bound carrier added. Counted from the valence-band top, the runs put the level (+1/−2) at 0.18 eV.", "With the Fermi level less than 0.52 eV below the conduction-band bottom its energy is below zero, so it would form until it had pushed the Fermi level back.", "At a charge of +1 it has in effect become Te on Y's site beside a vacancy of Te. No barrier to that change was calculated, so a plain vacancy may persist, with other levels. Only the nearest neighbours are listed, so longer bonds may be left out.", "The remaining notes are on the crystal's structure and ground state.", "Only estimates put some other structures of this formula higher, so one may still be lower. They rest on stored DFT results in our DFT code's r²SCAN, shifted by a fit to the scale of our DFT code's r²SCAN+rVV10. Only the shift depends on structures that a learned potential relaxed."]}, "run_times": {"this_property": ["Our DFT code, r²SCAN single point, 2 runs (8 atoms): 10 s (48 k-points) and 25 s (160 k-points) on 4 vCPUs.", "Our DFT code, r²SCAN single point with band energies, 5 runs (8 atoms): from 9 s (48 k-points, bands at 6 k-points) to 16 s (48 k-points, bands at 46 k-points) on 4 vCPUs, summing to 64 s.", "Our DFT code, HSE06 single point with band energies (8 atoms, 64 k-points, bands at 2 k-points): 65 s on 16 vCPUs (AMD EPYC).", "Our DFT code, r²SCAN DFPT Γ-point phonons, permittivity and Born charges with their ground state (8 atoms, 90 k-points, further k-points of its own for the field's response): 65 s on 16 vCPUs (AMD EPYC).", "pydefect, finite-size charge corrections, 39 runs: 2 to 3 s each on 4 vCPUs, summing to 1.8 min.", "Its runs, timed or not, include those on the perfect crystal, and any on an element, but not those behind its hull of competing phases."]}}